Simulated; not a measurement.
{"formula": "TiSiO4", "space_group": "F-43m", "property": "point defect", "of": {"defect": "Al on Si's site"}, "method": {"name": "r²SCAN supercell at one k-point, searched from several starting structures in PBEsol, relaxed in VASP, given its energies by single points in our DFT code, corrected for its size, and set against HSE06's band edges", "program": "VASP 6.6.1 for the supercells' structures, with our DFT code for their energies, our DFT code for the band edges and the permittivity, and pydefect 0.10.1 for the correction", "known_error": "Twenty-four acceptors' levels were 0.26 eV from measured ones on average, and mostly too deep, and localised holes were up to 0.8 eV too deep; formation energies were 0.5 eV off for Schottky and Frenkel pairs, nearly all in halides, and a like calculation of neutral oxygen vacancies was 0.8 eV off. All those tests but the oxygen vacancies' had VASP's energies for the supercells, and not our DFT code's. The cells weren't relaxed again in our DFT code, which would usually change the energies only slightly. A capture's relaxation and emission peak are more sensitive to that."}, "notes": ["Charges from +1 to −1 were calculated, in a supercell of 48 atoms whose images lie 11.2 Å apart. There, at one mean-value k-point, away from Γ, VASP relaxed twelve defect structures with PBEsol, and then, with r²SCAN, the best at each charge that the defect held. A relaxation stops, often at its first step in the second functional, once it is predicted to gain under 4 meV more in the first or 8 meV in the second, and that gain is counted. One that runs out of steps may have up to 50 meV left. The size correction (after Kumagai and Oba) uses a static permittivity of 4.7.", "Only the nearest neighbours are listed, so longer bonds may be left out. In such a compound of Ti, HSE06's gap may be too wide as well as too narrow, and the levels' depths err with it. The edges' error also passes into the formation energies of charged states, and of those with a shallow or localised carrier.", "The remaining notes are on the crystal's structure and ground state.", "In a wide-gap oxide of Ti, V, Nb, Ta, Mo or W, the gap in r²SCAN is typically 0 to 15% below the measured edge of absorption, by our tests."], "caution": "Some of these results are doubtful; see the notes after them.", "structure": {"cell": {"a": 7.89}, "sites": [["Ti", "4a", 0, 0, 0], ["Si", "4c", 0.25, 0.25, 0.25], ["O", "16e", 0.1316, 0.1316, 0.1316]], "relaxed_in": "r²SCAN", "starting_structure": "a calculated one from the Alexandria database"}, "values": {"host_band_gap_eV": 5.86, "stable_charges": [0, -1], "further_charges_may_be_stable": true, "transition_levels": [{"charges": "0/-1", "above_valence_band_eV": 1.75, "below_conduction_band_eV": 4.1, "kind": "hole localised at the defect"}], "formation_energy_with_fermi_level_at_valence_band_top_eV": {"0": 2.05, "-1": 3.8}, "formation_energy_with_fermi_level_in_mid_gap_eV": 0.87, "growth_for_these_energies": {"favours_the_defect": "most", "chemical_potentials_from_elements_at_0_K_eV": {"Al": -6.64, "Si": -6.86}, "in_equilibrium_with": ["the phases into which the crystal would decompose, in its place", "O₂ gas at 1000 K and 1 bar", "solid SiO₂ from the Materials Project", "solid Al₂SiO₅ from the Materials Project"]}, "unpaired_electrons": {"0": 1, "-1": 0}, "capture_of_a_carrier": {"charge_before": 0, "captures": "electron", "zero_phonon_line_eV": 4.1, "relaxation_energy_eV": 1.07, "mean_phonon_energy_meV": 90, "huang_rhys_factor": 11.9, "classical_barrier_to_nonradiative_capture_eV": 2.13, "emission_peak_if_radiative_eV": 3.03, "emission_width_at_300_K_eV": 0.76}}, "ground_state": {"method": "r²SCAN", "program": "our DFT code", "energy_above_hull_meV_per_atom": 85, "magnetic_order": "none"}, "notes_on_the_results": {"notes": ["Aligned by the mean electrostatic potential, HSE06's valence-band top lies 0.76 eV below r²SCAN's, and its conduction-band bottom 0.55 eV above r²SCAN's, whose gap is 4.55 eV with the supercell's settings. Unless it is said below, a deep level stays put while those edges move, so its depth changes by that edge's shift.", "The formation energies and levels are from single points in our DFT code with r²SCAN, at the same k-point, on the structures that VASP relaxed: the perfect cell's and the defect's at charges of +1, 0 and −1, and also as the trapped hole distorts it. The elements' energies are our DFT code's too, as the chemical potentials are. The structures, the spins, the orbitals that decide which states count and the relaxation that follows a capture are VASP's. So are r²SCAN's own gap and band edges above, and the energy by which the perfect crystal traps a carrier, which therefore compares only roughly with the energies here.", "At the level (0/−1) the hole is localised on a single O (one with 1 Al and 1 Ti neighbours). Its energy is taken from the orbital that it empties, in the distorted cell with that orbital filled, since r²SCAN would spread it out, and moves with the valence-band top from r²SCAN to HSE06. It isn't known whether the defect can turn positive, since no starting structure put a second hole into the first one's distortion.", "At a charge of −1, it has 4 O at 1.74 Å, where Si had 4 O at 1.62 Å. At a charge of 0 the defect has the localised hole. 70% of its orbital is on one O, with 13% in all on two more O nearby. The first O's bond to Al, of 1.74 Å, lengthens by 0.07 Å, and its bond to Ti, of 1.76 Å, lengthens by 0.14 Å.", "These energies put the crystal 85 meV per atom above its competing phases of other formulas, so it is taken as level with them, which narrows the chemical potentials' range or fixes them.", "At a charge of 0 the defect can capture an electron from the conduction-band bottom, which frees 4.10 eV. The atoms then move, by 2.4 amu^½ Å in mass-weighted distance, and give 1.07 eV to phonons, so the emission peaks at 3.03 eV. Of that relaxation, 0.40 eV is the correction for the cell's size, mostly for the ions' polarisation beyond it. The motion and its forces are only those within the cell. By the forces that set off that motion, the phonons' mean energy is 90 meV, and so the Huang–Rhys factor is 12. That makes the band 0.73 eV wide at half its height in the cold, and 0.76 eV at 300 K. The two states' parabolas cross 2.1 eV up, which is the classical barrier to capture without light. Any error in HSE06's gap passes into these energies. Stiff modes rule the phonons' mean energy, so the Huang–Rhys factor is a lower bound. The electron is taken from its band's edge, though by this method it first traps itself in this crystal, by 0.82 eV, which would lower the zero-phonon line by as much. In our tests in GaN, this method's emission peaks were 0.15 to 0.9 eV too low.", "These further numbers aren't settled. A state at a charge of +1 isn't counted, since this method can't put a further, loosely held hole on the same footing as the trapped first one. If it is counted, then by r²SCAN's own states, at +1, 0 and −1, without the trapped one, (+1/0) lies 0.57 eV above the valence-band top.", "By this method a hole also traps itself in the perfect crystal, by 0.41 eV, so no more than the rest of its depth binds it to the defect.", "O₂ is taken as no richer than at 1000 K and 1 bar, and all else is at 0 K. With the Fermi level less than 2.05 eV below the conduction-band bottom its energy is below zero, so it would form until it had pushed the Fermi level back. No growth is in equilibrium with so unstable a crystal. Its own atoms' chemical potentials are on average 0.08 eV higher than those that are used, and one element's may be many times that, which would shift the formation energies, but not the levels."]}, "run_times": {"this_property": ["Our DFT code, r²SCAN single point (6 atoms, 4×4×4 k-mesh): 4 s on 4 vCPUs (AMD EPYC).", "Our DFT code, HSE06 single point (6 atoms, 4×4×4 k-mesh): 13 s on 16 vCPUs (AMD EPYC).", "Our DFT code, r²SCAN single point with band energies (6 atoms, 6×6×6 k-mesh, bands at 4 k-points): 5 s on 4 vCPUs (AMD EPYC).", "Our DFT code, r²SCAN DFPT Γ-point phonons, permittivity and Born charges with their ground state (6 atoms, 4×4×4 k-mesh, further k-points of its own for the field's response): 20 s on 4 vCPUs (AMD EPYC).", "pydefect, finite-size charge corrections, 23 runs: 2 to 3 s each on 4 vCPUs (AMD EPYC), summing to 53 s.", "Our DFT code, r²SCAN single point, 5 runs (48 atoms, 1 k-point): from 30 s (charged cell) to 74 s (spin-polarised) on 4 vCPUs (Intel Xeon), summing to 3.8 min.", "Our DFT code, r²SCAN single point with band energies (6 atoms, 6×6×6 k-mesh, bands at 18 k-points): 11 s on 4 vCPUs (Intel Xeon).", "Its runs, timed or not, include those on the perfect crystal, and any on an element, but not those behind its hull of competing phases."]}}